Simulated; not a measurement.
{"fragment": "SiClI2", "formula": "SiClI2", "face": "MnP-type RhSi(011)", "about": "Part of a network of reactions for the thermal atomic layer deposition of RhSi on itself. The slab was cut from the crystal at rev-vdW-DF2's lattice (a = 5.570, b = 3.107, c = 6.393 Å), and is 7.0 Å thick, with its lowest 50% of atoms held and Si outermost. In rev-vdW-DF2 it had the lowest surface energy of 38 endings of 9 low-index faces that aren't polar, each in its smallest cell, at chemical potentials midway between those of the film's equilibria with its two neighbouring solids. In rev-vdW-DF2's tests of this slab with Cl, CO and an adatom, a finer k-mesh than the energies' moved an energy of adsorption by up to 0.02 eV (1.2%), and more held layers by 0.05 eV (3.8%), where the percentages are of those energies' mean size. The film is taken to be this form of the crystal, though it may grow in another, or be amorphous.", "method": "Plane-wave PAW DFT. rev-vdW-DF2 made the structures and vibrations, from starts that learned potentials proposed, and r²SCAN+rVV10, optB88-vdW and RPBE are single points on those structures. optB88-vdW is close kin to rev-vdW-DF2, so their agreement shows little, and RPBE has no dispersion, so it binds large fragments too weakly. A star marks what is adsorbed. Each fragment is alone in its cell on a clean face, where a film that grows is crowded and rough. Energies are electronic, with no zero-point energy unless they say so. The slab is Rh48Si48, with its lowest 48 atoms held, in a cell of 1.58 nm² by 22.5 Å, with a dipole correction. Its k-mesh is 2×2 shifted for structures and 2×2 shifted for energies, which are extrapolated from a Gaussian smearing of 0.2 eV. Each energy had a search for lower electronic states. rev-vdW-DF2's also tested for a magnet, and the other methods have spin only where it found one. Free molecules and solids were relaxed in rev-vdW-DF2 too, in cells and meshes of their own, and each method has one cutoff for them and the slab. Atoms count as bonded within 1.22 times the sum of their covalent radii plus 0.1 Å, and hollows of different stacking aren't told apart. Wavenumbers are with the slab held still, so by the reduced mass the stretch of a bond to one of its atoms is too low, by up to about half where that atom is much the lighter.", "search": "The learned potential PET-MAD relaxed 112 starts, which were made by docking it at random sites. It then tried 64 changes to the lowest. Another learned potential relaxed 144 more starts. DFT relaxed 6 of the proposed structures.", "known_errors": ["Against 9 binding energies of H, O and small molecules on Ru, Rh and Ir, derived from measurements, the mean absolute error was 0.33 eV (29% of the mean size) in rev-vdW-DF2, 0.49 (43%) in r²SCAN+rVV10, 0.33 (29%) in optB88-vdW and 0.29 (25%) in RPBE. In rev-vdW-DF2, all of them were too strong. RPBE's error is mostly that of NH₃ and two alkanes, which it binds too weakly or not at all. In rev-vdW-DF2, 7 differences between them of over 0.2 eV (0.61 on average) were 25% off, and 100% had the right sign. So rev-vdW-DF2 missed our pass mark (0.2 eV and 25%, with differences under 50% off and 85% right in sign). Trends between faces are barely tested. No measured case had a halogen, a precursor or a large ligand, or was on Mo or a compound.", "A random 75 early fragments were searched again, about three times as hard and from another seed. In rev-vdW-DF2 that found a state over 0.1 eV lower (3% of a mean formation energy) in 6 of them, by at most 0.8 eV. The larger ones among them had had about 50 to 65 starts on PET-MAD, where later ones have 112."], "first_starts_that_became_something_else_on_PET-MAD": {"SiClI* + I*": 25, "SiI2* + Cl*": 2, "SiI* + Cl* + I*": 2, "SiCl* + 2 I*": 2}, "run_times": ["a search for a fragment's poses with the learned potential PET-MAD (100 atoms): 477 s on 16 vCPUs (AMD EPYC).", "relaxations with a learned potential, and not DFT (100 atoms): 13 s on one shared H100.", "rev-vdW-DF2 relaxation of a slab, 7 runs (96 to 100 atoms): 34 to 388 s each on 16 vCPUs (AMD EPYC, Intel Xeon).", "rev-vdW-DF2 single point on a slab, with a search for lower electronic states, 2 runs (96 atoms): 20 to 224 s each on 16 vCPUs (AMD EPYC).", "r²SCAN+rVV10 single point on a slab, with a search for lower electronic states (96 atoms): 98 s on 16 vCPUs (AMD EPYC).", "optB88-vdW single point on a slab, with a search for lower electronic states (96 atoms): 34 s on 16 vCPUs (AMD EPYC).", "RPBE single point on a slab, with a search for lower electronic states (96 atoms): 19 s on 16 vCPUs (AMD EPYC)."]}